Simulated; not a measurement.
{"formula": "Bi2InO4Cl", "space_group": "P4/mmm", "property": "Bader charges", "method": {"name": "r²SCAN, with Bader's analysis of the density", "program": "our DFT code", "known_error": "In our tests on over 100 crystals, our DFT code's and VASP's mean charges of an element differed by 0.01 e in the median, and by about 0.3 e at most, in perchlorates, where our DFT code's match a calculation with all the electrons."}, "notes": ["A Bader charge is not an oxidation state: in a salt it's usually smaller, and in an alloy it also counts how the atoms share the space.", "Our own script averages the atoms' charges, and gives any maximum of the density on a bond between two like atoms of a non-metal or metalloid to those atoms.", "The values leave out spin–orbit coupling.", "The remaining notes are on the crystal's structure and ground state.", "The gap of an oxide of Zn, Cd, In or tetravalent Sn in r²SCAN is often half the real one.", "With spin–orbit coupling a gap in r²SCAN is usually too narrow, so it needn't be nearer the real one than the gap without."], "values": {"mean_charges_e": {"Bi": 1.88, "In": 2.02, "O": -1.25, "Cl": -0.78}, "mean_basin_volumes_Å3": {"Bi": 19.8, "In": 11.7, "O": 12.6, "Cl": 27.9}}, "structure": {"cell": {"a": 3.806, "c": 8.951}, "sites": [["Bi", "2g", 0, 0, 0.2742], ["In", "1c", 0.5, 0.5, 0], ["O", "4i", 0, 0.5, 0.1476], ["Cl", "1d", 0.5, 0.5, 0.5]], "relaxed_in": "r²SCAN", "starting_structure": "a calculated one, made by putting other elements into a structure from the Materials Project or the Crystallography Open Database and relaxing it with the learned potential PET-OMat"}, "ground_state": {"method": "r²SCAN", "program": "our DFT code", "energy_above_hull_meV_per_atom": 8, "magnetic_order": "none"}, "run_times": {"this_property": ["Our DFT code, r²SCAN single point with Bader charges (8 atoms, 294 k-points): 14 s on 4 vCPUs (Intel Xeon)."]}}